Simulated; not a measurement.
{"property": "capture of carriers at a defect's level", "host": "4H-SiC", "formula": "SiC", "space_group": "P6_3mc", "defect": "Ge on a site of Si next to an interstitial N", "symbol": "Ge_Si–N_i", "level": "(0/-1)", "lies_on": "the quasi-cubic site of Si", "method": "Every value is calculated by DFT, and not measured, in our plane-wave PAW DFT code. Each is under its method's name: the screened hybrid HSE06; DD-r²SCAN, which is r²SCAN with a share of 1/ε∞ = 0.151 of unscreened exact exchange; the middle-range hybrid HISS; or plain r²SCAN, whose gap is too narrow. The cell has 160 sites, on r²SCAN's lattice, with a shifted 2×2×2 k-mesh and smooth cutoffs centred on 480 eV (HSE06 and HISS) and 510 eV (DD-r²SCAN and r²SCAN). Each charge's start came from a search of many sites, shapes and spins in r²SCAN and HSE06, on an earlier build. HSE06 relaxed those starts. To find two states that a downhill path joins, one charge's structure is then given the other charge and relaxed. Each method relaxed both states at those spins, and followed each along the line through the minima, with closed shells kept unpolarised. Lower electronic states were searched for at both minima's structures, and not at the other points. The points take a looser SCF tolerance than the default, which moved a test's energy by under 0.2 meV. Where the carrier leaves its orbital on the defect, the difference of the two curves is extended as a straight line. Levels have Kumagai and Oba's correction (Phys. Rev. B 89, 195205), and count from that method's own band edges. The ions beyond the cell are added, as a second vibration that a point charge displaces, to the relaxation energies, Huang–Rhys factors, light, barriers and cross-sections. Cross-sections follow Alkauskas, Yan and Van de Walle (Phys. Rev. B 90, 075202), on each method's anharmonic curves. All take HSE06's electron–phonon coupling with the bands within 26 meV of the edge, uncorrected for the cell's charge, and a point charge's Sommerfeld factor at HSE06's harmonic mean mass. That analysis is by our own code. There is no spin–orbit coupling, dispersion term, vibrational entropy or narrowing of the gap by vibrations.", "lab_check": {"result": "This kind missed most of the marks that were set before it was compared with measurements. Only its levels passed. The figures are HSE06's, mostly for Si, Ge and GaN, and no gate oxide or silicon nitride was checked.", "levels": "Passed in HSE06 and DD-r²SCAN, and missed in the other two. 55 of 57 were found, and missed by 0.13 eV on average (10% of the gap), and by up to 0.67. DD-r²SCAN's missed by 0.13, HISS's by 0.18 and r²SCAN's by 0.28. Differences within a host missed by 0.14 eV, which is 90% of their mean size, though those over 0.2 eV had the right sign in 93% of pairs. The only three in oxides (Ga₂O₃ and ZnO) were all about 0.4 eV too shallow (34 to 71% of their depth). HSE06's gaps of GaN and AlN are 8% too narrow, and the other hybrids' 5 to 16% too wide. Oxides' gaps may be further off.", "relaxation_energies": "Missed. 20 were too large by 0.17 eV on average (53% of the measured mean), as an offset and not a factor, and the other hybrids' were larger still. In GaN about 0.07 eV of that comes from how the measured ones are defined. Changes within a host were good to 28%, and those over 0.1 eV had the right sign in 96% of pairs. Ten phonon energies were 37% too low, largely as they leave out the ions beyond the cell.", "light": "Missed. All 16 energies were too low, by 0.45 eV on average (17%; DD-r²SCAN's missed by 12% and HISS's by 11%) and by up to 1.3 in ZnO, though changes over 0.2 eV within a host all had the right sign. Ten widths in GaN were within 11% on average, but their order was unreliable.", "cross_sections": "Missed badly. 30 of 44 got a value. The 16 that release under three times their relaxation energy were off by a median factor of 10, and by up to 10⁵. The other 14 were off by a median factor of about 6,000, and by up to 10¹⁰ or more, nearly all too low, as were all 7 at attractive centres.", "barriers": "Missed. The cross-sections' own had a value for only 11, which missed by 0.02 eV on average, or as much as their size. Of the 16 classical barriers on the curves, 8 were under 0.1 eV, and the rest were 0.12 to 2.3 eV. So a high barrier or a small cross-section here doesn't show that the real capture is slow."}, "known_error": "A random sample, of 69 levels of 25 defects, was repeated in HSE06 in a cell about twice as large, at one k-point. In gaps over 2 eV the levels moved by 0.3% of the gap on average, the relaxation energies by 1.5% of their mean and the barriers by 5% of theirs. In narrower gaps those were 1.3%, 7% and 27%, the last mostly in a few cases. Cross-sections typically moved under twofold, but at worst by over 10⁵ (in Ge). By the later, fuller set of those repeats, about one in nine distances between the minima, and one in seven Huang–Rhys factors, moved by 10% or more. Searching 26 crossings in all coordinates changed their barriers by about 20% of their mean, and lowered 5 by over 0.1 eV. In a small cell, VASP's HSE06 repeated 172 sums of the two relaxation energies to 0.3% of their mean in the wider gaps, and to 0.5% in the narrower. In one more it ended in another electronic state, and was 55% higher. A barrier that rests on an extended curve is rough. Searching 61 defects again, with three times the random moves, found a lower state at 7 of their 183 stable charges (4%).", "definitions": "Q is the mass-weighted distance along the straight line from the higher charge's minimum (x = 0) to the lower's (x = 1). A charge's relaxation energy is its energy at the other's structure above its own minimum. Its phonon energy is from the cell's curvature along Q about that minimum, and its Huang–Rhys factor counts the phonons in its relaxation. A barrier on the curves is the least classical energy at which the two states meet, with the carrier at its band's edge. Tunnelling or a crossing off the line can make a real activation energy far lower, and a repulsive centre's field adds to it. Marcus's is (released − λ)²/4λ, for the mean relaxation energy λ, where the two are within twofold. A capture is inverted if it releases more than the final charge's relaxation energy. Light's energies are vertical ones, between the level and that band's edge. They're given where they lie in the gap and both charges keep the carrier on the defect, and don't show that it glows. A width is at half height, for a Gaussian. It takes one vibration along the line for all those in the cell, and so is narrower than they would give wherever soft and stiff ones both take part. A cross-section is for direct capture by many phonons alone, into one final structure, and is the coefficient over √(3kT/m), with the density-of-states mass. It leaves out capture through excited or hydrogen-like states, other vibrations, Auger capture and light, so a real one can be far larger. The carrier is taken to be in its band, though many oxides trap holes by themselves. A host's atom between the sites, with an empty site beside it, has sometimes just swung aside by about 1 Å, with its bonds whole. A small v is a vacancy.", "notes_with_values_in_HSE06_unless_they_name_another_method": ["Some of these results are doubtful; see the notes after them."], "band_gap_eV": {"HSE06": 3.14, "DD-r²SCAN": 3.5, "HISS": 3.68, "r²SCAN": 2.61}, "level_above_valence_band_eV": {"HSE06": 1.3, "DD-r²SCAN": 1.44, "HISS": 1.57, "r²SCAN": 1.3}, "distance_between_the_minima_u½Å": {"HSE06": 1.05, "DD-r²SCAN": 1.06, "HISS": 1.14, "r²SCAN": 4.76}, "longest_move_of_an_atom_Å": {"HSE06": 0.13, "DD-r²SCAN": 0.13, "HISS": 0.15, "r²SCAN": 0.63}, "part_of_each_relaxation_energy_from_ions_beyond_the_cell_eV": 0.09, "states": [{"charge": 0, "net_spin_μB": 1, "structure_in_HSE06": "One N lies between the sites, with 1 C at 1.34 Å and 2 Si at 1.67 to 2.08 Å. One Ge lies on a 4-fold site of Si, with 4 C at 1.93 to 1.95 Å. Those two atoms are 2.89 Å apart. Of the host's other atoms, these have drawn apart: Si–C from 1.89 to 2.76 Å.", "relaxation_energy_eV": {"HSE06": 0.55, "DD-r²SCAN": 0.56, "HISS": 0.64, "r²SCAN": 0.85}, "phonon_energy_meV": {"HSE06": 57, "DD-r²SCAN": 58, "HISS": 58, "r²SCAN": 47}, "Huang_Rhys_factor": {"HSE06": 8.8, "DD-r²SCAN": 8.9, "HISS": 10.0, "r²SCAN": 17.0}}, {"charge": -1, "net_spin_μB": 0, "structure_in_HSE06": "One N lies between the sites, with 1 C at 1.41 Å and 2 Si at 1.63 to 1.88 Å. One Ge lies on a 4-fold site of Si, with 4 C at 1.91 to 1.96 Å. Those two atoms are 2.93 Å apart. Of the host's other atoms, these have drawn apart: Si–C from 1.89 to 2.75 Å.", "relaxation_energy_eV": {"HSE06": 0.58, "DD-r²SCAN": 0.6, "HISS": 0.67, "r²SCAN": 1.55}, "phonon_energy_meV": {"HSE06": 65, "DD-r²SCAN": 66, "HISS": 66, "r²SCAN": 60}, "Huang_Rhys_factor": {"HSE06": 8.3, "DD-r²SCAN": 8.4, "HISS": 9.5, "r²SCAN": 25.0}}], "electron_capture": {"reaction": "Ge_Si–N_i(0) + e⁻ → Ge_Si–N_i(-1)", "centre": "neutral", "energy_released_eV": {"HSE06": 1.84, "DD-r²SCAN": 2.06, "HISS": 2.11, "r²SCAN": 1.3}, "barrier_rests_on_an_extended_curve_in": "r²SCAN", "barrier_on_the_curves_eV": {"r²SCAN": "0.2 to 0.3, by where the extension begins"}, "Marcus's_barrier_eV": {"HSE06": 0.72, "DD-r²SCAN": 0.94, "HISS": 0.82, "r²SCAN": 0.0}, "emitted_light_eV": {"HSE06": 1.26, "DD-r²SCAN": 1.46, "HISS": 1.45}, "its_width_at_0_K_eV": {"HSE06": 0.46, "DD-r²SCAN": 0.47, "HISS": 0.49}, "absorbed_light_that_frees_the_carrier_eV": {"HSE06": 2.39, "DD-r²SCAN": 2.62, "HISS": 2.75, "r²SCAN": 2.15}, "doubts_on_the_cross_section": "In HSE06 the capture releases over three times its relaxation energy, where one vibration gives far too little, and other routes usually take over.", "direct_multiphonon_cross_section_at_300_K_cm²": {"HSE06": 6.1e-20, "DD-r²SCAN": 2.8e-21, "HISS": 7.8e-21}, "its_range_among_the_hybrids_in_decades": 1.3, "in_HSE06": {"coupling_eV_per_u½Å": 0.049, "coupling_taken_at": "Ge_Si–N_i(-1)", "Sommerfeld_factor_at_300_K": 1.0, "coefficient_at_300_K_cm³_per_s": 1.2e-12, "cross_section_cm²": {"150 K": 3.8e-20, "450 K": 1.6e-19}, "its_activation_energy_near_300_K_eV": 0.05}}, "hole_capture": {"reaction": "Ge_Si–N_i(-1) + h⁺ → Ge_Si–N_i(0)", "centre": "attractive", "energy_released_eV": {"HSE06": 1.3, "DD-r²SCAN": 1.44, "HISS": 1.57, "r²SCAN": 1.3}, "barrier_rests_on_an_extended_curve_in": "HSE06, DD-r²SCAN, HISS and r²SCAN", "barrier_on_the_curves_eV": {"r²SCAN": "0.2 to 0.3, by where the extension begins"}, "Marcus's_barrier_eV": {"HSE06": 0.24, "DD-r²SCAN": 0.32, "HISS": 0.32, "r²SCAN": 0.0}, "emitted_light_eV": {"HSE06": 0.75, "DD-r²SCAN": 0.88, "HISS": 0.93, "r²SCAN": 0.45}, "its_width_at_0_K_eV": {"HSE06": 0.45, "DD-r²SCAN": 0.46, "HISS": 0.49, "r²SCAN": 0.33}, "absorbed_light_that_frees_the_carrier_eV": {"HSE06": 1.88, "DD-r²SCAN": 2.04, "HISS": 2.24}, "doubts_on_the_cross_section": "An attractive centre often captures much faster through its hydrogen-like states.", "direct_multiphonon_cross_section_at_300_K_cm²": {"HSE06": 2.1e-16, "DD-r²SCAN": 5.1e-17, "HISS": 5e-17}, "its_range_among_the_hybrids_in_decades": 0.6, "in_HSE06": {"coupling_eV_per_u½Å": 0.02, "coupling_taken_at": "Ge_Si–N_i(0)", "Sommerfeld_factor_at_300_K": 13.0, "coefficient_at_300_K_cm³_per_s": 1.9e-09, "cross_section_cm²": {"150 K": 3.2e-16, "450 K": 2.2e-16}, "its_activation_energy_near_300_K_eV": 0.0}}, "agreement_between_methods": {"the_level_lies": {"in the gap's lower half": "HSE06, DD-r²SCAN, HISS and r²SCAN"}, "the_lower_barrier_on_the_curves_is": {"the hole's": "HSE06, DD-r²SCAN and HISS"}, "the_electron's_capture_is": {"inverted": "HSE06, DD-r²SCAN and HISS", "not inverted": "r²SCAN"}, "the_hole's_capture_is": {"inverted": "HSE06, DD-r²SCAN, HISS and r²SCAN"}, "range_of_λ_among_the_hybrids_as_percent_of_its_mean": 15}, "atoms_in_HSE06": {"orbital_that_takes_the_carrier": "By Löwdin's projections at x = 0.5 and one k-point, which can make like atoms differ, it has 45% on N1 (mostly p) and 17% on C1 (mostly p), and 3% on the half of the atoms that is furthest from the defect.", "bonds_and_near_distances_that_change_most_Å_from_0_to_-1": ["Si2–N1 2.083 → 1.877", "C6–Si2 2.032 → 2.153", "Si3–C1 1.903 → 1.827", "C1–N1 1.343 → 1.409", "Si4–C1 1.872 → 1.829", "Si1–N1 1.669 → 1.627"], "columns": "atom | place at x = 0, in Å from the defect's middle | move to x = 1, in Å | moments at x = 0 and 1, in μB | Bader charges likewise", "nearest_atoms": ["N1 | -0.03 -0.28 1.42 | 0.03 -0.02 0.08 | 0.40 0.00 | -1.70 -1.95", "Ge1 | 0.03 0.28 -1.42 | 0.00 0.00 0.05 | 0.02 0.00 | 1.60 1.60", "C1 | 0.06 0.66 0.47 | -0.02 0.03 0.03 | 0.17 0.00 | -1.08 -1.45", "Si1 | 0.00 -1.95 1.35 | 0.02 0.03 0.00 | 0.04 0.00 | 2.92 2.94", "C2 | 0.03 2.12 -2.03 | 0.00 0.00 0.01 | 0.00 0.00 | -2.56 -2.57", "C3 | 1.62 -0.68 -2.00 | -0.01 0.00 0.01 | 0.01 0.00 | -2.54 -2.56", "C4 | -1.56 -0.69 -1.99 | 0.00 0.00 0.01 | 0.01 0.00 | -2.54 -2.56", "Si2 | 0.03 0.14 3.46 | 0.00 -0.02 -0.13 | 0.01 0.00 | 2.85 2.85", "Si3 | -1.59 1.28 1.18 | 0.03 0.00 -0.03 | 0.07 0.00 | 2.86 2.89", "C5 | 0.03 -1.78 3.22 | 0.00 -0.04 0.01 | 0.01 0.00 | -2.84 -2.84", "Si4 | 1.67 1.32 1.17 | -0.03 -0.02 -0.03 | 0.05 0.00 | 2.87 2.88", "C6 | 0.03 0.22 5.49 | 0.00 0.00 -0.01 | 0.00 0.00 | -2.80 -2.76"]}, "curves_in_HSE06": {"columns": "x | Q in u½Å | the cell's energy in eV above its own minimum, of Ge_Si–N_i(0) | of Ge_Si–N_i(-1). Brackets mark a point that the curve leaves out, as one charge's electrons are changing their state there or before it, and a dash one that wasn't obtained.", "points": ["-2.45 | -2.58 | 2.611 | 4.801", "-1.81 | -1.91 | 1.407 | 3.304", "-1.19 | -1.25 | 0.600 | 2.089", "-0.56 | -0.59 | 0.136 | 1.130", "0.00 | 0.00 | 0.000 | 0.492", "0.25 | 0.26 | 0.027 | 0.285", "0.50 | 0.53 | 0.111 | 0.131", "0.75 | 0.79 | 0.254 | 0.034", "1.00 | 1.05 | 0.459 | 0.000", "1.51 | 1.60 | 1.100 | 0.163", "1.97 | 2.07 | (1.633) | 0.636", "2.38 | 2.52 | – | 1.442", "2.78 | 2.94 | – | 2.651"]}, "host_crystal": {"primitive_cell_Å": ["3.0779 0.0000 0.0000", "-1.5390 2.6655 0.0000", "0.0000 0.0000 10.0772"], "supercell_matrix": [[0, 4, 0], [2, -1, -1], [-5, -2, 0]], "nearest_image_Å": 12.3, "means_over_directions_in_r²SCAN": {"optical_permittivity": 6.64, "static_permittivity": 10.0, "mean_longitudinal_optical_phonon_meV": 121}, "masses_of_one_band_and_valley_in_HSE06": {"electron": {"density_of_states": 0.35, "harmonic_mean": 0.34}, "hole": {"density_of_states": 1.6, "harmonic_mean": 0.68}}}, "notes_on_the_results": {"notes_with_values_in_HSE06_unless_they_name_another_method": ["This Ge_Si–N_i(0) lies 0.60 eV above the lowest that was found at that charge, and so is metastable. The level between the two charges' lowest states is at 1.90 eV from the valence band's edge.", "In the search for starts this pair at 0 and -1 lay above its separated parts at every Fermi level, so there it isn't bound, and would last only while they can't move.", "In r²SCAN an atom ended over 0.25 Å from its start, so the values are for another structure than HSE06's.", "In r²SCAN the curves leave out one or more points at or between the minima, from where the energy or slope breaks from their trend, so barriers beyond that are less sure.", "In r²SCAN an atom moves by over 0.6 Å, so one straight vibration describes the change only roughly."]}, "run_times": ["HSE06 relaxation and search for lower electronic states in our DFT code, 4 runs (161 atoms): 28 to 54 s each on one H100.", "HSE06 in our DFT code: both charges' relaxations, the points of both curves, and the searches for lower electronic states (161 atoms): 199 s on one H100.", "HSE06 relaxation of the perfect supercell, and band edges in the primitive cell, in our DFT code (160 atoms): 14 s on one H200.", "HSE06 electron–phonon couplings with the band edges in our DFT code (161 atoms): 162 s on one H100.", "DD-r²SCAN in our DFT code: both charges' relaxations, the points of both curves, and the searches for lower electronic states (161 atoms): 320 s on one H100.", "DD-r²SCAN relaxation of the perfect supercell, and band edges in the primitive cell, in our DFT code (160 atoms): 15 s on one H200.", "HISS in our DFT code: both charges' relaxations, the points of both curves, and the searches for lower electronic states (161 atoms): 270 s on one H100.", "HISS relaxation of the perfect supercell, and band edges in the primitive cell, in our DFT code (160 atoms): 38 s on one H200.", "r²SCAN in our DFT code: both charges' relaxations, the points of both curves, and the searches for lower electronic states (161 atoms): 1,716 s on 32 vCPUs (AMD EPYC 9755).", "r²SCAN relaxation of the perfect supercell, and band edges in the primitive cell, in our DFT code (160 atoms): 17 s on 32 vCPUs (AMD EPYC)."]}